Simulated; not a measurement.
{"material": "amorphous La₀.₇Si₀.₃O₁.₂N₀.₃ on GaN", "family": "amorphous insulators on GaN and silicon carbide", "design": {"channel": "GaN", "host": "La", "guest": "Si", "share": 0.3, "nitrogen": 0.2}, "what": "one periodic stack of amorphous La₀.₇Si₀.₃O₁.₂N₀.₃ and GaN(0001), with two interfaces", "formula": "Ga120La28H18N134O54Si12", "method": "Quenched from the melt with the learned potential PET-MAD, and partly relaxed in r²SCAN with the channel's inner planes held. The barriers use this stack's line-up, HSE06 edges for the channel, and dielectric-dependent PBE0 edges for the vibrating glass. The channel is two mirrored halves, whose backs are capped with hydrogen and face each other across a gap.", "check_against_measurements": {"summary": "Barriers for holes were compared with 18 photoemission values from three groups, mostly of simple oxides on GaN. A change of insulator within one group's values was 0.63 eV off, against 1.03 eV for predicting no change, but among the metal oxides alone it was hardly better than predicting no change. Barriers for electrons failed the same check (1.6 eV off, no better than no change), and oxynitrides, the interface's own dipole and the other properties are unchecked.", "properties": {"barrier for holes": {"bar": "missed, with an error in a change of 0.63 eV, where 0.5 was allowed and predicting no change gives 1.03", "least_change_taken_as_resolved": "0.65 eV"}}, "failed": {"barrier for electrons": "an error in a change of 1.63 eV, against a bar of 0.50 and 1.60 for predicting no change"}}, "known_limit": "Against 12 measured cases on GaN and SiC, ten of this method's conduction edges were within about 0.8 eV, as often high as low. MgO's was about 3 eV too low, and that of an oxide of Al and Ti 1.5 eV too high. So a change in the barrier for electrons between insulators was no better than predicting none.", "caveats": ["By our own rule, a cell is partly crystallised if its cations' strongest Bragg peak is over half a perfect crystal's. Glassy ones have 0.15 to 0.4 of it, and some lie between.", "The hybrid's gaps of these glasses can miss those of real films by about 2 eV either way. Silica's is 9.9 eV against a measured 8.9 (Afanas'ev and Stesmans, 2000), and MgO's barriers on GaN are 2.3 eV for holes and 0.1 for electrons, against a measured 1.2 and 2.8 (Supardan and colleagues, 2019)."], "against_photoemission": "This very pair wasn't compared. In the check's La₂O₃ on GaN, the barrier for holes is 0.97 eV below one group's measured value. Nitrogen moves the valence edge, and this design may miss by another amount.", "quench_ps": 13.8, "partly_crystallised": false, "strongest_bragg_peak_of_the_cations": 0.193, "barriers_ev": {"electrons": 1.719, "holes": -0.218}, "r2scan_gap_at_one_k_point_ev": 1.056, "largest_force_left_ev_angstrom": 0.109, "structure_from_learned_potential": {"lattice_angstrom": [[9.567, 5.524, 0.0], [-9.567, 5.524, 0.0], [0.0, 0.0, 46.845]], "sites_fractional": [["Ga", 0.0018, 0.5018, 0.5991], ["Ga", 0.1611, 0.8499, 0.5994], ["Ga", 0.0193, 0.9989, 0.5973], ["Ga", 0.1709, 0.3374, 0.5979], ["Ga", 0.341, 0.6725, 0.5989], ["Ga", 0.3349, 0.1668, 0.5992], ["Ga", 0.5013, 0.5018, 0.5952], ["Ga", 0.679, 0.8374, 0.6023], ["Ga", 0.5081, 0.0014, 0.6057], ["Ga", 0.6703, 0.3354, 0.5976], ["Ga", 0.8355, 0.6667, 0.5961], ["Ga", 0.8438, 0.1656, 0.6006], ["N", 0.1704, 0.676, 0.5888], ["N", 0.3428, 0.0029, 0.5868], ["N", 0.1746, 0.1741, 0.5845], ["N", 0.3362, 0.5051, 0.5839], ["N", 0.5105, 0.8388, 0.5875], ["N", 0.5021, 0.3342, 0.5844], ["N", 0.6687, 0.6685, 0.5855], ["N", 0.8459, 0.0003, 0.5864], ["N", 0.6724, 0.1663, 0.5876], ["N", 0.8369, 0.5001, 0.584], ["N", 0.9953, 0.8267, 0.5812], ["N", 0.0041, 0.3373, 0.5857], ["Ga", 0.167, 0.6684, 0.5445], ["Ga", 0.3358, 0.0004, 0.5446], ["Ga", 0.1679, 0.1677, 0.543], ["Ga", 0.3331, 0.5007, 0.5426], ["Ga", 0.5024, 0.8355, 0.545], ["Ga", 0.5, 0.3326, 0.5429], ["Ga", 0.6674, 0.6683, 0.5433], ["Ga", 0.8347, 0.9996, 0.5443], ["Ga", 0.6667, 0.1651, 0.5449], ["Ga", 0.8338, 0.4998, 0.5428], ["Ga", 0.9997, 0.8327, 0.5413], ["Ga", 0.9998, 0.3333, 0.5437], ["N", 0.0, 0.5, 0.5298], ["N", 0.1667, 0.8333, 0.5298], ["N", 0.0, 0.0, 0.5298], ["N", 0.1667, 0.3333, 0.5298], ["N", 0.3333, 0.6667, 0.5298], ["N", 0.3333, 0.1667, 0.5298], ["N", 0.5, 0.5, 0.5298], ["N", 0.6667, 0.8333, 0.5298], ["N", 0.5, 0.0, 0.5298], ["N", 0.6667, 0.3333, 0.5298], ["N", 0.8333, 0.6667, 0.5298], ["N", 0.8333, 0.1667, 0.5298], ["Ga", 0.0, 0.5, 0.4881], ["Ga", 0.1667, 0.8333, 0.4881], ["Ga", 0.0, 0.0, 0.4881], ["Ga", 0.1667, 0.3333, 0.4881], ["Ga", 0.3333, 0.6667, 0.4881], ["Ga", 0.3333, 0.1667, 0.4881], ["Ga", 0.5, 0.5, 0.4881], ["Ga", 0.6667, 0.8333, 0.4881], ["Ga", 0.5, 0.0, 0.4881], ["Ga", 0.6667, 0.3333, 0.4881], ["Ga", 0.8333, 0.6667, 0.4881], ["Ga", 0.8333, 0.1667, 0.4881], ["N", 0.1667, 0.6667, 0.4744], ["N", 0.3333, 1.0, 0.4744], ["N", 0.1667, 0.1667, 0.4744], ["N", 0.3333, 0.5, 0.4744], ["N", 0.5, 0.8333, 0.4744], ["N", 0.5, 0.3333, 0.4744], ["N", 0.6667, 0.6667, 0.4744], ["N", 0.8333, 1.0, 0.4744], ["N", 0.6667, 0.1667, 0.4744], ["N", 0.8333, 0.5, 0.4744], ["N", 0.0, 0.8333, 0.4744], ["N", 1.0, 0.3333, 0.4744], ["Ga", 0.1667, 0.6667, 0.4326], ["Ga", 0.3333, 1.0, 0.4326], ["Ga", 0.1667, 0.1667, 0.4326], ["Ga", 0.3333, 0.5, 0.4326], ["Ga", 0.5, 0.8333, 0.4326], ["Ga", 0.5, 0.3333, 0.4326], ["Ga", 0.6667, 0.6667, 0.4326], ["Ga", 0.8333, 1.0, 0.4326], ["Ga", 0.6667, 0.1667, 0.4326], ["Ga", 0.8333, 0.5, 0.4326], ["Ga", 0.0, 0.8333, 0.4326], ["Ga", 1.0, 0.3333, 0.4326], ["N", 0.0, 0.5, 0.419], ["N", 0.1667, 0.8333, 0.419], ["N", 0.0, 0.0, 0.419], ["N", 0.1667, 0.3333, 0.419], ["N", 0.3333, 0.6667, 0.419], ["N", 0.3333, 0.1667, 0.419], ["N", 0.5, 0.5, 0.419], ["N", 0.6667, 0.8333, 0.419], ["N", 0.5, 0.0, 0.419], ["N", 0.6667, 0.3333, 0.419], ["N", 0.8333, 0.6667, 0.419], ["N", 0.8333, 0.1667, 0.419], ["Ga", 0.0, 0.5, 0.3772], ["Ga", 0.1667, 0.8333, 0.3772], ["Ga", 0.0, 0.0, 0.3772], ["Ga", 0.1667, 0.3333, 0.3772], ["Ga", 0.3333, 0.6667, 0.3772], ["Ga", 0.3333, 0.1667, 0.3772], ["Ga", 0.5, 0.5, 0.3772], ["Ga", 0.6667, 0.8333, 0.3772], ["Ga", 0.5, 0.0, 0.3772], ["Ga", 0.6667, 0.3333, 0.3772], ["Ga", 0.8333, 0.6667, 0.3772], ["Ga", 0.8333, 0.1667, 0.3772], ["N", 0.1667, 0.6667, 0.3635], ["N", 0.3333, 1.0, 0.3635], ["N", 0.1667, 0.1667, 0.3635], ["N", 0.3333, 0.5, 0.3635], ["N", 0.5, 0.8333, 0.3635], ["N", 0.5, 0.3333, 0.3635], ["N", 0.6667, 0.6667, 0.3635], ["N", 0.8333, 1.0, 0.3635], ["N", 0.6667, 0.1667, 0.3635], ["N", 0.8333, 0.5, 0.3635], ["N", 0.0, 0.8333, 0.3635], ["N", 1.0, 0.3333, 0.3635], ["H", 0.3333, 1.0, 0.3417], ["H", 0.1667, 0.1667, 0.3417], ["H", 0.3333, 0.5, 0.3417], ["H", 0.5, 0.8333, 0.3417], ["H", 0.6667, 0.6667, 0.3417], ["H", 0.6667, 0.1667, 0.3417], ["H", 0.8333, 0.5, 0.3417], ["H", 0.0, 0.8333, 0.3417], ["H", 1.0, 0.3333, 0.3417], ["Ga", 0.9957, 0.4964, 0.0026], ["Ga", 0.1627, 0.8221, 0.9989], ["Ga", 0.9995, 0.9965, 0.0028], ["Ga", 0.1666, 0.3327, 0.9995], ["Ga", 0.3488, 0.6693, 0.0006], ["Ga", 0.3301, 0.1662, 0.9949], ["Ga", 0.5013, 0.4997, 0.0092], ["Ga", 0.6684, 0.8353, 0.0021], ["Ga", 0.502, 0.0012, 0.0014], ["Ga", 0.6731, 0.3314, 0.9996], ["Ga", 0.8194, 0.6519, 0.9979], ["Ga", 0.8354, 0.1648, 0.0009], ["N", 0.1733, 0.6618, 0.0133], ["N", 0.33, 0.9987, 0.0114], ["N", 0.1689, 0.1662, 0.0131], ["N", 0.3326, 0.4965, 0.0151], ["N", 0.5044, 0.8378, 0.0148], ["N", 0.5011, 0.3295, 0.0118], ["N", 0.6663, 0.6687, 0.0151], ["N", 0.8345, 0.999, 0.0157], ["N", 0.6681, 0.1657, 0.0147], ["N", 0.8299, 0.497, 0.0151], ["N", 0.9931, 0.822, 0.0116], ["N", 0.0007, 0.3308, 0.0141], ["Ga", 0.1678, 0.6665, 0.0553], ["Ga", 0.3324, 0.0, 0.0543], ["Ga", 0.1679, 0.1673, 0.055], ["Ga", 0.3308, 0.4995, 0.0569], ["Ga", 0.5005, 0.8341, 0.0562], ["Ga", 0.4999, 0.3295, 0.0556], ["Ga", 0.6694, 0.6692, 0.0569], ["Ga", 0.8337, 0.0007, 0.0565], ["Ga", 0.6674, 0.1667, 0.0559], ["Ga", 0.8325, 0.4997, 0.056], ["Ga", 0.999, 0.8309, 0.0547], ["Ga", 1.0, 0.3326, 0.0557], ["N", 0.0, 0.5, 0.0691], ["N", 0.1667, 0.8333, 0.0691], ["N", 0.0, 0.0, 0.0691], ["N", 0.1667, 0.3333, 0.0691], ["N", 0.3333, 0.6667, 0.0691], ["N", 0.3333, 0.1667, 0.0691], ["N", 0.5, 0.5, 0.0691], ["N", 0.6667, 0.8333, 0.0691], ["N", 0.5, 0.0, 0.0691], ["N", 0.6667, 0.3333, 0.0691], ["N", 0.8333, 0.6667, 0.0691], ["N", 0.8333, 0.1667, 0.0691], ["Ga", 0.0, 0.5, 0.1109], ["Ga", 0.1667, 0.8333, 0.1109], ["Ga", 0.0, 0.0, 0.1109], ["Ga", 0.1667, 0.3333, 0.1109], ["Ga", 0.3333, 0.6667, 0.1109], ["Ga", 0.3333, 0.1667, 0.1109], ["Ga", 0.5, 0.5, 0.1109], ["Ga", 0.6667, 0.8333, 0.1109], ["Ga", 0.5, 0.0, 0.1109], ["Ga", 0.6667, 0.3333, 0.1109], ["Ga", 0.8333, 0.6667, 0.1109], ["Ga", 0.8333, 0.1667, 0.1109], ["N", 0.1667, 0.6667, 0.1245], ["N", 0.3333, 1.0, 0.1245], ["N", 0.1667, 0.1667, 0.1245], ["N", 0.3333, 0.5, 0.1245], ["N", 0.5, 0.8333, 0.1245], ["N", 0.5, 0.3333, 0.1245], ["N", 0.6667, 0.6667, 0.1245], ["N", 0.8333, 1.0, 0.1245], ["N", 0.6667, 0.1667, 0.1245], ["N", 0.8333, 0.5, 0.1245], ["N", 0.0, 0.8333, 0.1245], ["N", 1.0, 0.3333, 0.1245], ["Ga", 0.1667, 0.6667, 0.1663], ["Ga", 0.3333, 1.0, 0.1663], ["Ga", 0.1667, 0.1667, 0.1663], ["Ga", 0.3333, 0.5, 0.1663], ["Ga", 0.5, 0.8333, 0.1663], ["Ga", 0.5, 0.3333, 0.1663], ["Ga", 0.6667, 0.6667, 0.1663], ["Ga", 0.8333, 1.0, 0.1663], ["Ga", 0.6667, 0.1667, 0.1663], ["Ga", 0.8333, 0.5, 0.1663], ["Ga", 0.0, 0.8333, 0.1663], ["Ga", 1.0, 0.3333, 0.1663], ["N", 0.0, 0.5, 0.18], ["N", 0.1667, 0.8333, 0.18], ["N", 0.0, 0.0, 0.18], ["N", 0.1667, 0.3333, 0.18], ["N", 0.3333, 0.6667, 0.18], ["N", 0.3333, 0.1667, 0.18], ["N", 0.5, 0.5, 0.18], ["N", 0.6667, 0.8333, 0.18], ["N", 0.5, 0.0, 0.18], ["N", 0.6667, 0.3333, 0.18], ["N", 0.8333, 0.6667, 0.18], ["N", 0.8333, 0.1667, 0.18], ["Ga", 0.0, 0.5, 0.2218], ["Ga", 0.1667, 0.8333, 0.2218], ["Ga", 0.0, 0.0, 0.2218], ["Ga", 0.1667, 0.3333, 0.2218], ["Ga", 0.3333, 0.6667, 0.2218], ["Ga", 0.3333, 0.1667, 0.2218], ["Ga", 0.5, 0.5, 0.2218], ["Ga", 0.6667, 0.8333, 0.2218], ["Ga", 0.5, 0.0, 0.2218], ["Ga", 0.6667, 0.3333, 0.2218], ["Ga", 0.8333, 0.6667, 0.2218], ["Ga", 0.8333, 0.1667, 0.2218], ["N", 0.1667, 0.6667, 0.2354], ["N", 0.3333, 1.0, 0.2354], ["N", 0.1667, 0.1667, 0.2354], ["N", 0.3333, 0.5, 0.2354], ["N", 0.5, 0.8333, 0.2354], ["N", 0.5, 0.3333, 0.2354], ["N", 0.6667, 0.6667, 0.2354], ["N", 0.8333, 1.0, 0.2354], ["N", 0.6667, 0.1667, 0.2354], ["N", 0.8333, 0.5, 0.2354], ["N", 0.0, 0.8333, 0.2354], ["N", 1.0, 0.3333, 0.2354], ["H", 0.3333, 1.0, 0.2572], ["H", 0.1667, 0.1667, 0.2572], ["H", 0.3333, 0.5, 0.2572], ["H", 0.5, 0.8333, 0.2572], ["H", 0.6667, 0.6667, 0.2572], ["H", 0.6667, 0.1667, 0.2572], ["H", 0.8333, 0.5, 0.2572], ["H", 0.0, 0.8333, 0.2572], ["H", 1.0, 0.3333, 0.2572], ["O", 0.8648, 0.1595, 0.6393], ["La", 0.8005, 0.774, 0.7765], ["La", 0.8614, 0.5302, 0.925], ["N", 0.8129, 0.1356, 0.9603], ["O", 0.8338, 0.7178, 0.9057], ["N", 0.6755, 0.3813, 0.638], ["O", 0.4368, 0.4129, 0.7463], ["O", 0.4738, 0.1144, 0.7863], ["La", 0.5022, 0.335, 0.7934], ["Si", 0.8919, 0.879, 0.8959], ["N", 0.3437, 0.5998, 0.7601], ["O", 0.9773, 0.0124, 0.9638], ["N", 0.5087, 0.9926, 0.6468], ["Si", 0.8424, 0.9248, 0.8349], ["Si", 0.3375, 0.8247, 0.8782], ["La", 0.3178, 0.9752, 0.9345], ["O", 0.8693, 0.5531, 0.8454], ["La", 0.9083, 0.1205, 0.7262], ["O", 0.3518, 0.8958, 0.8217], ["O", 0.3598, 0.6431, 0.6383], ["O", 0.7088, 0.8337, 0.6413], ["La", 0.106, 0.8815, 0.7328], ["O", 0.9522, 0.8766, 0.8234], ["O", 0.7667, 0.3606, 0.8038], ["La", 0.2836, 0.2743, 0.7056], ["O", 0.7907, 0.8442, 0.8663], ["O", 0.9738, 0.502, 0.9643], ["O", 0.4627, 0.8008, 0.867], ["O", 0.5465, 0.5819, 0.7891], ["O", 0.6989, 0.8499, 0.9627], ["La", 0.8953, 0.2142, 0.8834], ["O", 0.1896, 0.9197, 0.7855], ["Si", 0.8359, 0.5219, 0.6493], ["N", 0.1572, 0.2739, 0.8824], ["O", 0.5115, 0.3453, 0.8436], ["O", 0.057, 0.0866, 0.6969], ["Si", 0.9028, 0.4573, 0.8237], ["La", 0.1376, 0.182, 0.9293], ["O", 0.1466, 0.6559, 0.7378], ["O", 0.9378, 0.0934, 0.8414], ["N", 0.8419, 0.9813, 0.9148], ["O", 0.5261, 0.0171, 0.9608], ["La", 0.5414, 0.8287, 0.6726], ["La", 0.1773, 0.5657, 0.943], ["O", 0.4013, 0.6706, 0.9628], ["La", 0.6526, 0.5605, 0.867], ["O", 0.4809, 0.4812, 0.6379], ["La", 0.5177, 0.4253, 0.9399], ["La", 0.5577, 0.1995, 0.8722], ["O", 0.8549, 0.6662, 0.6365], ["O", 0.1873, 0.7097, 0.8657], ["O", 0.1803, 0.3615, 0.9605], ["Si", 0.4802, 0.5734, 0.7563], ["La", 0.9158, 0.451, 0.7523], ["O", 0.5105, 0.3543, 0.6836], ["La", 0.9418, 0.9012, 0.6617], ["La", 0.1237, 0.5408, 0.6876], ["N", 0.3311, 0.1826, 0.9542], ["La", 0.2961, 0.9846, 0.6649], ["N", 0.1173, 0.9591, 0.6293], ["La", 0.1748, 0.141, 0.8484], ["La", 0.0923, 0.7692, 0.8275], ["O", 0.8675, 0.6405, 0.7493], ["La", 0.5509, 0.7849, 0.9197], ["Si", 0.3364, 0.4918, 0.6509], ["O", 0.9618, 0.4908, 0.6393], ["O", 0.0604, 0.9676, 0.8909], ["Si", 0.675, 0.1534, 0.9482], ["O", 0.2624, 0.2627, 0.8061], ["O", 0.669, 0.3292, 0.7412], ["O", 0.7075, 0.1489, 0.8534], ["O", 0.0293, 0.564, 0.8017], ["N", 0.6378, 0.4094, 0.9024], ["N", 0.3963, 0.8656, 0.7661], ["La", 0.5189, 0.0812, 0.7325], ["O", 0.1989, 0.3629, 0.6367], ["O", 0.3812, 0.7875, 0.7114], ["Si", 0.8318, 0.9952, 0.9504], ["O", 0.8369, 0.5113, 0.6836], ["O", 0.3532, 0.9794, 0.8822], ["O", 0.3852, 0.2095, 0.6386], ["O", 0.1679, 0.7969, 0.96], ["Si", 0.349, 0.9516, 0.7893], ["La", 0.1726, 0.3971, 0.792], ["N", 0.7136, 0.8915, 0.8122], ["O", 0.7313, 0.5722, 0.9633], ["O", 0.4786, 0.5664, 0.9036], ["O", 0.6176, 0.683, 0.738], ["O", 0.9673, 0.3647, 0.8377], ["N", 0.3262, 0.0693, 0.7134], ["O", 0.3038, 0.5409, 0.8283], ["O", 0.9434, 0.2547, 0.7731], ["O", 0.6636, 0.1433, 0.9139], ["O", 0.9441, 0.9517, 0.7506], ["La", 0.6763, 0.5133, 0.7168], ["O", 0.0218, 0.4432, 0.9044], ["Si", 0.5176, 0.3558, 0.6493], ["La", 0.4631, 0.7565, 0.811], ["La", 0.2373, 0.5098, 0.873], ["N", 0.3238, 0.4926, 0.6861], ["O", 0.6773, 0.2954, 0.96], ["O", 0.0756, 0.8215, 0.6862], ["Si", 0.3172, 0.725, 0.7432], ["La", 0.7719, 0.1422, 0.8081], ["La", 0.7588, 0.2207, 0.6681], ["N", 0.9668, 0.3493, 0.7101], ["O", 0.3303, 0.774, 0.9125], ["O", 0.6873, 0.0424, 0.7034]]}, "structure_after_r2scan": {"lattice_angstrom": [[9.567, 5.524, 0.0], [-9.567, 5.524, 0.0], [0.0, 0.0, 46.845]], "sites_fractional": [["Ga", 0.9979, 0.5007, 0.5996], ["Ga", 0.1569, 0.849, 0.5997], ["Ga", 0.0151, 0.9975, 0.5978], ["Ga", 0.1676, 0.3359, 0.5978], ["Ga", 0.3374, 0.671, 0.5987], ["Ga", 0.3335, 0.1672, 0.598], ["Ga", 0.4983, 0.5014, 0.5953], ["Ga", 0.6744, 0.8359, 0.6026], ["Ga", 0.5022, 0.9988, 0.6056], ["Ga", 0.6671, 0.3349, 0.5973], ["Ga", 0.8326, 0.6662, 0.5956], ["Ga", 0.8389, 0.1652, 0.6004], ["N", 0.1667, 0.6745, 0.5887], ["N", 0.3376, 0.0016, 0.5863], ["N", 0.1711, 0.1722, 0.5844], ["N", 0.3335, 0.5039, 0.5837], ["N", 0.507, 0.8371, 0.5872], ["N", 0.5004, 0.3351, 0.5838], ["N", 0.6655, 0.6678, 0.5853], ["N", 0.8422, 0.9995, 0.5867], ["N", 0.6681, 0.1653, 0.5872], ["N", 0.8345, 0.4995, 0.5839], ["N", 0.9924, 0.8265, 0.581], ["N", 0.0013, 0.3371, 0.5857], ["Ga", 0.1664, 0.6684, 0.5449], ["Ga", 0.3352, 0.9999, 0.5445], ["Ga", 0.1674, 0.1674, 0.5431], ["Ga", 0.3329, 0.5005, 0.5428], ["Ga", 0.5022, 0.8354, 0.5451], ["Ga", 0.5, 0.3331, 0.5428], ["Ga", 0.6669, 0.6683, 0.5434], ["Ga", 0.8344, 0.9994, 0.5446], ["Ga", 0.666, 0.1649, 0.5449], ["Ga", 0.8338, 0.4998, 0.5429], ["Ga", 0.9997, 0.8328, 0.5414], ["Ga", 0.9995, 0.3335, 0.5439], ["N", 0.0, 0.5, 0.5298], ["N", 0.1667, 0.8333, 0.5298], ["N", 0.0, 0.0, 0.5298], ["N", 0.1667, 0.3333, 0.5298], ["N", 0.3333, 0.6667, 0.5298], ["N", 0.3333, 0.1667, 0.5298], ["N", 0.5, 0.5, 0.5298], ["N", 0.6667, 0.8333, 0.5298], ["N", 0.5, 0.0, 0.5298], ["N", 0.6667, 0.3333, 0.5298], ["N", 0.8333, 0.6667, 0.5298], ["N", 0.8333, 0.1667, 0.5298], ["Ga", 0.0, 0.5, 0.4881], ["Ga", 0.1667, 0.8333, 0.4881], ["Ga", 0.0, 0.0, 0.4881], ["Ga", 0.1667, 0.3333, 0.4881], ["Ga", 0.3333, 0.6667, 0.4881], ["Ga", 0.3333, 0.1667, 0.4881], ["Ga", 0.5, 0.5, 0.4881], ["Ga", 0.6667, 0.8333, 0.4881], ["Ga", 0.5, 0.0, 0.4881], ["Ga", 0.6667, 0.3333, 0.4881], ["Ga", 0.8333, 0.6667, 0.4881], ["Ga", 0.8333, 0.1667, 0.4881], ["N", 0.1667, 0.6667, 0.4744], ["N", 0.3333, 1.0, 0.4744], ["N", 0.1667, 0.1667, 0.4744], ["N", 0.3333, 0.5, 0.4744], ["N", 0.5, 0.8333, 0.4744], ["N", 0.5, 0.3333, 0.4744], ["N", 0.6667, 0.6667, 0.4744], ["N", 0.8333, 1.0, 0.4744], ["N", 0.6667, 0.1667, 0.4744], ["N", 0.8333, 0.5, 0.4744], ["N", 0.0, 0.8333, 0.4744], ["N", 1.0, 0.3333, 0.4744], ["Ga", 0.1667, 0.6667, 0.4326], ["Ga", 0.3333, 1.0, 0.4326], ["Ga", 0.1667, 0.1667, 0.4326], ["Ga", 0.3333, 0.5, 0.4326], ["Ga", 0.5, 0.8333, 0.4326], ["Ga", 0.5, 0.3333, 0.4326], ["Ga", 0.6667, 0.6667, 0.4326], ["Ga", 0.8333, 1.0, 0.4326], ["Ga", 0.6667, 0.1667, 0.4326], ["Ga", 0.8333, 0.5, 0.4326], ["Ga", 0.0, 0.8333, 0.4326], ["Ga", 1.0, 0.3333, 0.4326], ["N", 0.0, 0.5, 0.419], ["N", 0.1667, 0.8333, 0.419], ["N", 0.0, 0.0, 0.419], ["N", 0.1667, 0.3333, 0.419], ["N", 0.3333, 0.6667, 0.419], ["N", 0.3333, 0.1667, 0.419], ["N", 0.5, 0.5, 0.419], ["N", 0.6667, 0.8333, 0.419], ["N", 0.5, 0.0, 0.419], ["N", 0.6667, 0.3333, 0.419], ["N", 0.8333, 0.6667, 0.419], ["N", 0.8333, 0.1667, 0.419], ["Ga", 0.0, 0.5, 0.3772], ["Ga", 0.1667, 0.8333, 0.3772], ["Ga", 0.0, 0.0, 0.3772], ["Ga", 0.1667, 0.3333, 0.3772], ["Ga", 0.3333, 0.6667, 0.3772], ["Ga", 0.3333, 0.1667, 0.3772], ["Ga", 0.5, 0.5, 0.3772], ["Ga", 0.6667, 0.8333, 0.3772], ["Ga", 0.5, 0.0, 0.3772], ["Ga", 0.6667, 0.3333, 0.3772], ["Ga", 0.8333, 0.6667, 0.3772], ["Ga", 0.8333, 0.1667, 0.3772], ["N", 0.1667, 0.6667, 0.3635], ["N", 0.3333, 1.0, 0.3635], ["N", 0.1667, 0.1667, 0.3635], ["N", 0.3333, 0.5, 0.3635], ["N", 0.5, 0.8333, 0.3635], ["N", 0.5, 0.3333, 0.3635], ["N", 0.6667, 0.6667, 0.3635], ["N", 0.8333, 1.0, 0.3635], ["N", 0.6667, 0.1667, 0.3635], ["N", 0.8333, 0.5, 0.3635], ["N", 0.0, 0.8333, 0.3635], ["N", 1.0, 0.3333, 0.3635], ["H", 0.3333, 1.0, 0.3417], ["H", 0.1667, 0.1667, 0.3417], ["H", 0.3333, 0.5, 0.3417], ["H", 0.5, 0.8333, 0.3417], ["H", 0.6667, 0.6667, 0.3417], ["H", 0.6667, 0.1667, 0.3417], ["H", 0.8333, 0.5, 0.3417], ["H", 0.0, 0.8333, 0.3417], ["H", 1.0, 0.3333, 0.3417], ["Ga", 0.9937, 0.4976, 0.0021], ["Ga", 0.1612, 0.8223, 0.9987], ["Ga", 0.9978, 0.9972, 0.002], ["Ga", 0.166, 0.3328, 0.9985], ["Ga", 0.3473, 0.6701, 0.9997], ["Ga", 0.3287, 0.1669, 0.994], ["Ga", 0.5024, 0.5013, 0.0084], ["Ga", 0.6673, 0.8359, 0.0014], ["Ga", 0.5016, 0.0017, 0.0015], ["Ga", 0.6718, 0.3331, 0.9989], ["Ga", 0.8174, 0.652, 0.9978], ["Ga", 0.8342, 0.1657, 0.0003], ["N", 0.1721, 0.6621, 0.0133], ["N", 0.3293, 0.999, 0.0115], ["N", 0.1673, 0.1665, 0.0128], ["N", 0.3327, 0.4972, 0.0145], ["N", 0.5034, 0.8374, 0.0147], ["N", 0.5, 0.3301, 0.0118], ["N", 0.6661, 0.6707, 0.0153], ["N", 0.8333, 0.9999, 0.0154], ["N", 0.6678, 0.1673, 0.0146], ["N", 0.8284, 0.4974, 0.0152], ["N", 0.9921, 0.8231, 0.0116], ["N", 0.0003, 0.3319, 0.0137], ["Ga", 0.1678, 0.6664, 0.055], ["Ga", 0.3322, 0.0002, 0.054], ["Ga", 0.1678, 0.1674, 0.0546], ["Ga", 0.3308, 0.4995, 0.0562], ["Ga", 0.5004, 0.834, 0.0559], ["Ga", 0.4998, 0.3296, 0.0552], ["Ga", 0.6692, 0.6694, 0.0567], ["Ga", 0.8334, 0.0007, 0.0561], ["Ga", 0.6675, 0.1669, 0.0556], ["Ga", 0.8323, 0.4997, 0.0559], ["Ga", 0.9987, 0.8311, 0.0544], ["Ga", 1.0, 0.3327, 0.0552], ["N", 0.0, 0.5, 0.0691], ["N", 0.1667, 0.8333, 0.0691], ["N", 0.0, 0.0, 0.0691], ["N", 0.1667, 0.3333, 0.0691], ["N", 0.3333, 0.6667, 0.0691], ["N", 0.3333, 0.1667, 0.0691], ["N", 0.5, 0.5, 0.0691], ["N", 0.6667, 0.8333, 0.0691], ["N", 0.5, 0.0, 0.0691], ["N", 0.6667, 0.3333, 0.0691], ["N", 0.8333, 0.6667, 0.0691], ["N", 0.8333, 0.1667, 0.0691], ["Ga", 0.0, 0.5, 0.1109], ["Ga", 0.1667, 0.8333, 0.1109], ["Ga", 0.0, 0.0, 0.1109], ["Ga", 0.1667, 0.3333, 0.1109], ["Ga", 0.3333, 0.6667, 0.1109], ["Ga", 0.3333, 0.1667, 0.1109], ["Ga", 0.5, 0.5, 0.1109], ["Ga", 0.6667, 0.8333, 0.1109], ["Ga", 0.5, 0.0, 0.1109], ["Ga", 0.6667, 0.3333, 0.1109], ["Ga", 0.8333, 0.6667, 0.1109], ["Ga", 0.8333, 0.1667, 0.1109], ["N", 0.1667, 0.6667, 0.1245], ["N", 0.3333, 1.0, 0.1245], ["N", 0.1667, 0.1667, 0.1245], ["N", 0.3333, 0.5, 0.1245], ["N", 0.5, 0.8333, 0.1245], ["N", 0.5, 0.3333, 0.1245], ["N", 0.6667, 0.6667, 0.1245], ["N", 0.8333, 1.0, 0.1245], ["N", 0.6667, 0.1667, 0.1245], ["N", 0.8333, 0.5, 0.1245], ["N", 0.0, 0.8333, 0.1245], ["N", 1.0, 0.3333, 0.1245], ["Ga", 0.1667, 0.6667, 0.1663], ["Ga", 0.3333, 1.0, 0.1663], ["Ga", 0.1667, 0.1667, 0.1663], ["Ga", 0.3333, 0.5, 0.1663], ["Ga", 0.5, 0.8333, 0.1663], ["Ga", 0.5, 0.3333, 0.1663], ["Ga", 0.6667, 0.6667, 0.1663], ["Ga", 0.8333, 1.0, 0.1663], ["Ga", 0.6667, 0.1667, 0.1663], ["Ga", 0.8333, 0.5, 0.1663], ["Ga", 0.0, 0.8333, 0.1663], ["Ga", 1.0, 0.3333, 0.1663], ["N", 0.0, 0.5, 0.18], ["N", 0.1667, 0.8333, 0.18], ["N", 0.0, 0.0, 0.18], ["N", 0.1667, 0.3333, 0.18], ["N", 0.3333, 0.6667, 0.18], ["N", 0.3333, 0.1667, 0.18], ["N", 0.5, 0.5, 0.18], ["N", 0.6667, 0.8333, 0.18], ["N", 0.5, 0.0, 0.18], ["N", 0.6667, 0.3333, 0.18], ["N", 0.8333, 0.6667, 0.18], ["N", 0.8333, 0.1667, 0.18], ["Ga", 0.0, 0.5, 0.2218], ["Ga", 0.1667, 0.8333, 0.2218], ["Ga", 0.0, 0.0, 0.2218], ["Ga", 0.1667, 0.3333, 0.2218], ["Ga", 0.3333, 0.6667, 0.2218], ["Ga", 0.3333, 0.1667, 0.2218], ["Ga", 0.5, 0.5, 0.2218], ["Ga", 0.6667, 0.8333, 0.2218], ["Ga", 0.5, 0.0, 0.2218], ["Ga", 0.6667, 0.3333, 0.2218], ["Ga", 0.8333, 0.6667, 0.2218], ["Ga", 0.8333, 0.1667, 0.2218], ["N", 0.1667, 0.6667, 0.2354], ["N", 0.3333, 1.0, 0.2354], ["N", 0.1667, 0.1667, 0.2354], ["N", 0.3333, 0.5, 0.2354], ["N", 0.5, 0.8333, 0.2354], ["N", 0.5, 0.3333, 0.2354], ["N", 0.6667, 0.6667, 0.2354], ["N", 0.8333, 1.0, 0.2354], ["N", 0.6667, 0.1667, 0.2354], ["N", 0.8333, 0.5, 0.2354], ["N", 0.0, 0.8333, 0.2354], ["N", 1.0, 0.3333, 0.2354], ["H", 0.3333, 1.0, 0.2572], ["H", 0.1667, 0.1667, 0.2572], ["H", 0.3333, 0.5, 0.2572], ["H", 0.5, 0.8333, 0.2572], ["H", 0.6667, 0.6667, 0.2572], ["H", 0.6667, 0.1667, 0.2572], ["H", 0.8333, 0.5, 0.2572], ["H", 0.0, 0.8333, 0.2572], ["H", 1.0, 0.3333, 0.2572], ["O", 0.8545, 0.1626, 0.6389], ["La", 0.7822, 0.7731, 0.7758], ["La", 0.8497, 0.5298, 0.9246], ["N", 0.8107, 0.1361, 0.9598], ["O", 0.8214, 0.7183, 0.9048], ["N", 0.6679, 0.3793, 0.6374], ["O", 0.4157, 0.4106, 0.7465], ["O", 0.4612, 0.1145, 0.7866], ["La", 0.4852, 0.3344, 0.793], ["Si", 0.8776, 0.878, 0.8944], ["N", 0.3251, 0.5989, 0.7607], ["O", 0.9718, 0.0096, 0.9632], ["N", 0.4935, 0.9838, 0.6462], ["Si", 0.8214, 0.9236, 0.8341], ["Si", 0.3223, 0.8231, 0.8779], ["La", 0.3188, 0.975, 0.9353], ["O", 0.8489, 0.5522, 0.8455], ["La", 0.8957, 0.1198, 0.7267], ["O", 0.3369, 0.8988, 0.8224], ["O", 0.3524, 0.6396, 0.6377], ["O", 0.6987, 0.83, 0.6417], ["La", 0.0921, 0.876, 0.7332], ["O", 0.9289, 0.8726, 0.8226], ["O", 0.745, 0.364, 0.8031], ["La", 0.2687, 0.2691, 0.7055], ["O", 0.7698, 0.8419, 0.8657], ["O", 0.9685, 0.5044, 0.9641], ["O", 0.4498, 0.803, 0.8664], ["O", 0.5319, 0.5817, 0.7888], ["O", 0.6929, 0.8496, 0.962], ["La", 0.8831, 0.2173, 0.8823], ["O", 0.1747, 0.9239, 0.7865], ["Si", 0.8255, 0.5211, 0.6493], ["N", 0.1474, 0.2756, 0.8822], ["O", 0.4899, 0.3417, 0.8438], ["O", 0.0428, 0.0831, 0.6962], ["Si", 0.8821, 0.459, 0.823], ["La", 0.1295, 0.1755, 0.9272], ["O", 0.1297, 0.6539, 0.7379], ["O", 0.9177, 0.0923, 0.8408], ["N", 0.8348, 0.9831, 0.9141], ["O", 0.5247, 0.0155, 0.9613], ["La", 0.5292, 0.8258, 0.6732], ["La", 0.1679, 0.5598, 0.9423], ["O", 0.3942, 0.6703, 0.9618], ["La", 0.6379, 0.5585, 0.8665], ["O", 0.4731, 0.477, 0.6374], ["La", 0.5042, 0.4319, 0.9396], ["La", 0.5383, 0.1984, 0.8729], ["O", 0.8459, 0.6645, 0.6356], ["O", 0.1733, 0.7083, 0.8651], ["O", 0.1776, 0.3582, 0.9595], ["Si", 0.4612, 0.5719, 0.7565], ["La", 0.8955, 0.4515, 0.7519], ["O", 0.4962, 0.3454, 0.6828], ["La", 0.9319, 0.8926, 0.6628], ["La", 0.1179, 0.5451, 0.6885], ["N", 0.3282, 0.1813, 0.9534], ["La", 0.2863, 0.9826, 0.6653], ["N", 0.1072, 0.9532, 0.6295], ["La", 0.1585, 0.1419, 0.8464], ["La", 0.0749, 0.772, 0.8282], ["O", 0.8473, 0.6401, 0.7476], ["La", 0.5448, 0.7919, 0.9178], ["Si", 0.3287, 0.4892, 0.6509], ["O", 0.9537, 0.4922, 0.6397], ["O", 0.0437, 0.9642, 0.8873], ["Si", 0.6717, 0.1523, 0.9481], ["O", 0.2411, 0.262, 0.8045], ["O", 0.6496, 0.3287, 0.741], ["O", 0.6917, 0.1562, 0.8539], ["O", 0.0078, 0.5691, 0.8013], ["N", 0.6228, 0.4102, 0.903], ["N", 0.3756, 0.8656, 0.7661], ["La", 0.5056, 0.0779, 0.7331], ["O", 0.1935, 0.359, 0.6364], ["O", 0.3653, 0.7828, 0.7117], ["Si", 0.8267, 0.9943, 0.9498], ["O", 0.82, 0.5149, 0.6835], ["O", 0.3373, 0.9766, 0.883], ["O", 0.3796, 0.2055, 0.637], ["O", 0.1629, 0.7972, 0.9601], ["Si", 0.3332, 0.9528, 0.79], ["La", 0.1489, 0.398, 0.7928], ["N", 0.6942, 0.8931, 0.811], ["O", 0.7211, 0.5686, 0.9643], ["O", 0.4662, 0.5719, 0.9025], ["O", 0.5959, 0.6804, 0.7373], ["O", 0.9462, 0.3626, 0.8353], ["N", 0.3145, 0.0672, 0.7135], ["O", 0.2867, 0.5394, 0.8288], ["O", 0.9201, 0.251, 0.7724], ["O", 0.6515, 0.1373, 0.914], ["O", 0.9279, 0.9459, 0.7491], ["La", 0.6547, 0.5106, 0.7166], ["O", 0.0071, 0.4448, 0.9043], ["Si", 0.5088, 0.3509, 0.6488], ["La", 0.4454, 0.756, 0.8107], ["La", 0.2344, 0.5155, 0.8738], ["N", 0.3176, 0.4925, 0.6859], ["O", 0.6763, 0.2944, 0.96], ["O", 0.0686, 0.8145, 0.686], ["Si", 0.3002, 0.7239, 0.7438], ["La", 0.75, 0.1439, 0.808], ["La", 0.7546, 0.2251, 0.6692], ["N", 0.9541, 0.3497, 0.7091], ["O", 0.3171, 0.7676, 0.9118], ["O", 0.6771, 0.0416, 0.7035]]}, "definitions": "The barrier for holes is the channel's valence edge less the insulator's, and that for electrons is the insulator's conduction edge less the channel's. By our own rule, the glass's valence edge passes over one filled level for every 20 anions, which in oxides usually puts it 0.2 to 0.7 eV under the highest, and with nitrogen can put it further. Its conduction edge passes over up to as many empty levels that are spread over fewer than ten atoms.", "run_times": ["r²SCAN and HSE06 on the channel's crystal (4 atoms): 11 s on 16 vCPUs (Intel Xeon).", "melt, quench and vibrations of the glass with PET-MAD, 6 runs (100 atoms): 1,238 to 1,759 s each on 4 vCPUs (AMD EPYC).", "r²SCAN relaxation of the glass in the DFT code, 6 runs (100 atoms): 263 to 801 s each on 16 vCPUs (Intel Xeon).", "levels of the glass in the DFT code, once with HSE06 and twice with dielectric-dependent PBE0, 6 runs (100 atoms): 248 to 489 s each on 16 vCPUs (AMD EPYC, Intel Xeon).", "melt and quench of the insulator on the channel with PET-MAD, 10 runs (276 atoms): 1,114 to 1,629 s each on 16 vCPUs (AMD EPYC).", "r²SCAN relaxation of the stack in the DFT code, 10 runs (366 atoms): 523 to 2,220 s each on 16 vCPUs (Intel Xeon)."]}